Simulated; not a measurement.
{"formula": "MoO(HSO4)(SO4)", "space_group": "P2_1/c", "property": "altermagnetism and spin splitting", "method": {"name": "r²SCAN+U+rVV10 (U = 2.7 eV on Mo)", "program": "dft", "known_error": "Its classing of a given order agreed with a second analysis for all 137 antiferromagnets in our tests, so it is as sure as the calculated order and structure."}, "notes": ["These values belong to the calculated collinear order, which may well not be the real one, and another order would have others.", "The remaining notes are on the crystal's structure and ground state.", "r²SCAN+U+rVV10 can choose the wrong magnetic order, or give one to a crystal that really has none.", "A U can give moments to a compound with one d electron that really has none, as it does the metal SrVO₃, and VO₂, whose ions really pair."], "caution": "Some of these results are doubtful; see the notes after them.", "structure": {"cell": {"a": 8.194, "b": 8.581, "c": 8.781, "beta": 91.48}, "sites": [["Mo", "4e", 0.253, 0.0113, 0.1735], ["H", "4e", 0.2502, 0.5114, 0.1564], ["S", "4e", 0.1688, 0.6848, 0.9925], ["S", "4e", 0.3601, 0.1721, 0.8528], ["O", "4e", 0.0092, 0.6645, 0.0487], ["O", "4e", 0.0719, 0.0906, 0.1493], ["O", "4e", 0.1831, 0.6527, 0.8267], ["O", "4e", 0.2154, 0.0996, 0.7859], ["O", "4e", 0.2353, 0.6533, 0.5068], ["O", "4e", 0.2957, 0.5818, 0.0736], ["O", "4e", 0.3497, 0.1538, 0.3387], ["O", "4e", 0.3751, 0.1458, 0.0224], ["O", "4e", 0.4899, 0.6158, 0.7155]], "relaxed_in": "r²SCAN+U+rVV10 (U = 2.7 eV on Mo)", "starting_structure": "a calculated one from the Open Quantum Materials Database"}, "values": {"is_altermagnet": false, "largest_spin_moment_within_a_sphere_μB": 0.42, "best_other_order_less_best_altermagnet_meV_per_magnetic_atom": -0.1}, "ground_state": {"method": "r²SCAN+U+rVV10", "program": "dft", "energy_above_hull_meV_per_atom": 0, "magnetic_order": "antiferromagnetic", "kind_of_order_is_decided_in_this_method": false}, "notes_on_the_results": {"notes": ["In the calculated order, spins are opposed in all of the Mo–Mo pairs at 5.09 Å and in all at 5.13 Å. The real crystal's pattern can be another.", "It isn't an altermagnet, since an inversion takes one spin's atoms to the other's, which makes the two spins' bands the same at every k-point. Of the orders that were searched, the best altermagnet lies within 0.5 meV per Mo of it, which is too close to rank. That compares the best order of each sort on the structure and k-points of the search's rougher runs, and so leaves out what each gains by relaxing.", "The remaining notes are on the crystal's structure and ground state.", "The magnetic order is undecided, since the lowest states are too close to rank with confidence.", "The gap depends on the order: in r²SCAN+U+rVV10 and on the same k-points, another state, with a net moment of 0.5 μB per formula unit, has a gap that is 0.25 eV narrower.", "The gap in r²SCAN+U+rVV10 may be too narrow, but a U on Mo or W can also open a gap in a crystal that is really a metal."]}}